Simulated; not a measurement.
{"formula": "InAl3P4", "space_group": "P-43m", "property": "surface energy and band edges", "of": {"face": "(2 1 0)", "terminations": ["In (out of InAl), with P at 0.65 Å, half a plane of Al at 1.25 Å and P at 1.84 Å beneath it as cut", "half a plane of Al, with P at 0.71 Å, Al (out of InAl) at 1.25 Å and P at 1.79 Å beneath it as cut"]}, "method": {"name": "r²SCAN on a slab, with HSE06 for the band edges that are marked so", "program": "dft", "known_error": "In our tests on ten faces, ionisation energies were on average 0.4 eV off in HSE06 and 0.8 in r²SCAN, and up to 1.1 and 1.7 too low (MgO), and seven faces' affinities 0.3 and 0.4 eV off on average, and up to 0.9 and 1.2; the surface energy is untested."}, "notes": ["The band edges are the crystal's own, and leave out the face's states in the gap, which either side may hold.", "The cut isn't flat, but goes round some atoms.", "The cut breaks 7.2 Al–P (2.38 Å) and 4.3 In–P (2.52 Å) bonds per nm², for the two new faces together.", "The slab's two sides differ, so its energy and stress are their means, and any pair of numbers is in the order of the terminations.", "The slab is bare and stoichiometric. A learned potential (PET-OMat) chose its cut and starting positions, from which r²SCAN relaxed it, with its middle held. A reconstruction may have been missed.", "The remaining notes are on the crystal's structure and ground state.", "The gap in r²SCAN is typically 20 to 30% too narrow, by our tests."], "caution": "Some of these results are doubtful; see the notes after them.", "values": {"mean_surface_energy_J_per_m2": 1.16, "ionisation_energy_eV": [5.19, 6.15], "electron_affinity_eV": [3.14, 4.09], "ionisation_energy_hse06_eV": [5.39, 6.39], "electron_affinity_hse06_eV": [2.99, 3.99], "filled_surface_states_above_valence_top_eV": 0.13, "empty_surface_states_below_conduction_bottom_eV": 0.41, "mean_tensile_surface_stress_averaged_over_directions_N_per_m": 0.1, "outer_atoms_move_out_from_slab_middle_A": [{"In": -0.93}, {"Al": -1.89}]}, "structure": {"cell": {"a": 5.58}, "sites": [["In", "1a", 0, 0, 0], ["Al", "3c", 0, 0.5, 0.5], ["P", "4e", 0.261, 0.261, 0.261]], "relaxed_in": "r²SCAN", "starting_structure": "an ordered model of a disordered alloy, made by putting other elements into a structure from the Materials Project or the Crystallography Open Database and relaxing it with the learned potential PET-OMat", "slab": {"atoms": 64, "thickness_A": 20.0, "surface_cell": {"a": 5.58, "b": 12.48, "gamma": 90.0}}}, "ground_state": {"method": "r²SCAN", "program": "dft", "energy_above_hull_meV_per_atom": 12, "magnetic_order": "none"}, "notes_on_the_results": {"notes": ["Relaxing moves Al atoms by up to 2.1 Å, so the values are of a face that has rearranged, and may no longer end as it was cut."]}, "run_times": {"this_property": ["The learned potential PET-OMat, first guess at the structure, which DFT may not use (8 atoms): 8 s on 4 vCPUs (Intel Xeon).", "The learned potential PET-OMat, screening and relaxations of candidate slabs, 3 runs (at most 128 atoms): from 55 s (1 face) to 3.7 min (9 faces) on 16 vCPUs, summing to 5.7 min.", "r²SCAN single point, 10 runs (cell with vacuum): from 12 s (40 atoms, 12 k-points) to 2.6 min (64 atoms, 50 k-points) on 16 vCPUs (AMD EPYC), summing to 5.9 min.", "r²SCAN single point, 13 runs: from 5 s (8 atoms, 80 k-points) to 53 s (8 atoms, 1,300 k-points) on 4 vCPUs (AMD EPYC), summing to 4.5 min.", "r²SCAN relaxation in a fixed cell, 8 runs (cell with vacuum): from 12 s (24 atoms, 9 k-points, 6 steps) to 75 s (48 atoms, 6 k-points, 20 steps) on 16 vCPUs (AMD EPYC), summing to 3.8 min.", "r²SCAN single point with band energies, 4 runs (cell with vacuum): from 22 s (32 atoms, 16 k-points, bands at 24 k-points) to 69 s (64 atoms, 8 k-points, bands at 22 k-points) on 16 vCPUs (AMD EPYC), summing to 3.1 min.", "r²SCAN single point with band energies (8 atoms, 54 k-points, bands at 1 k-point): 6 s on 4 vCPUs (AMD EPYC).", "HSE06 single point (8 atoms, 54 k-points): 7 s on 16 vCPUs (AMD EPYC).", "HSE06 single point, 4 runs (cell with vacuum): from 99 s (24 atoms, 6 k-points) to 9.0 min (48 atoms, 6 k-points) on 16 vCPUs (AMD EPYC), summing to 15 min.", "Together these used 9.2 vCPU-hours.", "These runs were for 4 cuts of its faces together."]}}